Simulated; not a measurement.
{"material": "amorphous Sb₃₄Ge₁₅Se₅₁", "family": "selector and phase-change alloys", "design": {"base": "Se", "second": "Sb", "second_percent": 34, "third": "Ge", "third_percent": 15, "fourth": null, "fourth_percent": 0}, "nominal_atomic_percent": {"Ge": 15.0, "Sb": 34.0, "Se": 51.0}, "method": "A learned potential (a NEP) cooled 6 melts of about 100 atoms (starting temperature 1200 K) at 0.7 K/ps, under 0.3 GPa, and another, PET-MAD, annealed them. r²SCAN+rVV10 then relaxed each glass's atoms and volume at 0 K. The melts were cooled under a load, which was chosen to bring six trial glasses near their measured densities. So fast a quench leaves more disorder than a real glass has, and the composition may really crystallise or unmix. VASP then calculated the cells in r²SCAN+rVV10 at one k-point, without spin. A cell counts as relaxed if no force is over 0.15 eV/Å. A learned potential proposes how the ions follow a strain or a field, and directions in which it slides are pinned. That can leave one cell's modulus a fifth too high. The moduli are Voigt's averages, an upper bound. Neighbours are counted within 0.4 Å of the sum of their covalent radii but not across four-membered rings, and their means are over the atoms. The mean bond length averages each kind of bond's median. The formation energy is from the elements' crystals and molecules, whose runs had their own cutoff and k-meshes, with no correction. The electrons' responses are plain r²SCAN's. The spectrum is of independent electrons on a finer mesh, with the empty bands raised by HSE06's shift. Tauc's line is fitted where α is 100,000 to 400,000 per cm. The index is at 1550 nm, from that spectrum alone. The index leaves out the defects' absorption, below the Tauc gap or under 0.25 eV in r²SCAN. A nearly gapless cell's index can be a fifth from the others'.", "check_against_measurements": {"summary": "Against measurements on chalcogenide films and glasses, this method's mean error, and its root-mean-square error in a change, were: density 3% low and 4% (32 cases, and 1 with no value); Young's modulus 14% low and 20% (32 cases); index 7% high and 11% (18 cases); dielectric constant κ 4% high and 24% (8 cases, and 2 with no value); Tauc gap 22% low and 29% (27 cases). Over amorphous materials of all sorts, they were 1% high and 2% for 50 bond lengths, and 1% high and 13% for 53 coordination numbers. Between like materials the Tauc gap did no better than predicting no change. There were too few cases to judge dielectric constant κ. No formation energy or thermal conductivity was compared.", "properties": {"density": {"bar": "met", "least_change_taken_as_resolved": "10%"}, "Young's modulus": {"bar": "missed, with an error in a change of 20%, against a bar of 13% and 44% for predicting no change", "least_change_taken_as_resolved": "22%"}, "refractive index": {"bar": "missed, with an error in a change of 11%, against a bar of 3.5% and 22% for predicting no change", "least_change_taken_as_resolved": "13%"}, "mean bond length": {"bar": "missed, with an error in a change of 2.7% among films, against a bar of 2% and 22% for predicting no change", "least_change_taken_as_resolved": "4%"}, "mean coordination number": {"bar": "missed, with an error in a change of 13% (15% among films), against a bar of 10% and 69% for predicting no change", "least_change_taken_as_resolved": "17%"}}, "failed": {"Tauc gap, between like materials": "an error in a change of 29%, against a bar of 9% and 24% for predicting no change"}}, "remarks": ["Tauc's line is fitted to the cells' mean r²SCAN spectrum of independent electrons, raised by that much, where α is 100,000 to 400,000 cm⁻¹."], "density_g_per_cm3": {"mean": 5.109, "standard_error": 0.027, "cells": 6}, "youngs_modulus_gpa": {"mean": 20.709, "standard_error": 0.573, "cells": 6}, "refractive_index": {"mean": 3.499, "standard_error": 0.053, "cells": 4}, "static_dielectric_constant": {"mean": 22.524, "standard_error": 1.054, "cells": 3}, "tauc_gap_ev": {"mean": 0.973, "standard_error": 0.057, "cells": 4}, "mean_coordination": {"mean": 2.74, "standard_error": 0.019, "cells": 6}, "mean_bond_length_angstrom": {"mean": 2.605, "standard_error": 0.003, "cells": 6}, "formation_energy_ev_per_atom": {"mean": -0.132, "standard_error": 0.002, "cells": 6}, "reuss_lower_bound_on_youngs_modulus_gpa": 18.442, "neighbours": {"Ge": {"Ge": {"number": 0.178, "median_distance_angstrom": 2.512}, "Sb": {"number": 0.489, "median_distance_angstrom": 2.717}, "Se": {"number": 3.078, "median_distance_angstrom": 2.403}}, "Sb": {"Ge": {"number": 0.216, "median_distance_angstrom": 2.717}, "Sb": {"number": 1.088, "median_distance_angstrom": 2.917}, "Se": {"number": 1.873, "median_distance_angstrom": 2.649}}, "Se": {"Ge": {"number": 0.905, "median_distance_angstrom": 2.403}, "Sb": {"number": 1.248, "median_distance_angstrom": 2.649}}}, "spectrum": {"note": "Near and below the gap it includes the defect states that so fast a quench leaves.", "photon_energy_ev": [0.5, 1.0, 1.5, 2.0, 2.5, 3.0, 3.5, 4.0], "epsilon_2": [0.025, 0.928, 3.907, 7.21, 9.926, 12.086, 12.863, 12.388]}, "notes_on_the_results": {"remarks": ["Cell 1 gave no response to a field. The electrons didn't reach self-consistency.", "HSE06's highest filled and lowest empty levels at Γ, which may be a defect's, lie 1.15, 0.90, 1.20, 0.64 eV apart in the cells. It puts the six levels on each side of the gap 0.36 eV further apart, on average, than r²SCAN does.", "The cells' own indices are 3.404, 3.608, 3.408, 3.570, and those cells' mean density is 5.078 g/cm³."]}, "run_times": ["melt and quench on a learned NEP in LAMMPS, and an anneal on PET-MAD-S 1.6, 6 runs (100 atoms): 1,089 to 1,345 s each on 4 vCPUs (AMD EPYC).", "r²SCAN+rVV10 relaxation in VASP, 6 runs (100 atoms): 317 to 2,112 s each on 16 vCPUs (AMD EPYC, Intel Xeon).", "r²SCAN response to a field in VASP, with no result: 9,699 s on 16 vCPUs (AMD EPYC).", "r²SCAN+rVV10 elastic constants in VASP, 6 runs (100 atoms): 649 to 1,193 s each on 16 vCPUs (AMD EPYC, Intel Xeon).", "HSE06 levels in VASP, 4 runs (100 atoms): 200 to 274 s each on 16 vCPUs (AMD EPYC).", "r²SCAN optical spectrum in VASP, 4 runs (100 atoms): 324 to 557 s each on 16 vCPUs (AMD EPYC, Intel Xeon).", "r²SCAN response to a field in VASP, 3 runs (100 atoms): 1,813 to 4,313 s each on 16 vCPUs (AMD EPYC).", "r²SCAN+rVV10 force constants in VASP, 3 runs (100 atoms): 376 to 806 s each on 16 vCPUs (AMD EPYC, Intel Xeon)."]}